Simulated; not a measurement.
{"conductor": "Ir (fcc)", "boundary": "Σ3 (11 11 -1)/(115)[1-10] asymmetric tilt boundary", "disorientation_deg": 60.0, "series": ["The resistance of grain boundaries in Ir (fcc): the misorientation of the (111) twin, on other planes through [1-10]", "The resistance of the Σ3 (11 11 -1)/(115)[1-10] asymmetric tilt boundary in cubic conductors"], "method": "Landauer transmission at zero bias between two semi-infinite perfect crystals, from plane-wave PAW DFT in our DFT code, in r²SCAN, PBEsol, LAK (the meta-GGA of Lebeda, Aschebrock and Kümmel) and PBEsol+SOC (with spin–orbit coupling), all on one structure. The junction's potential comes from a slab of 241 atoms, with about 15 Å or more of each crystal, k-points that span 38 Å or more, a Gaussian smearing of 0.1 eV and no search for lower electronic states. Each crystal's potential comes from a bulk run of its own. The plane waves fade out smoothly around 570 eV in r²SCAN, 330 eV in PBEsol, 570 eV in LAK and 330 eV in PBEsol+SOC. The conductance per area, G, is averaged over the electrons' energies at 300 K, with the atoms at rest, and is summed over 323 inequivalent k-points in r²SCAN, which the program refined. With G₁ and G₂ the perfect crystals' ballistic conductances, the specific resistance is 1/G − (1/G₁ + 1/G₂)/2, a formula that takes the arriving electrons' directions to be randomised. 1 fΩ m² is 10⁻¹⁵ Ω m². In r²SCAN, PBEsol, LAK and PBEsol+SOC we left out the program's second self-consistent run, at 300 K and on refined k-points.", "structure_found_by": "The clean boundary is flat, ordered and at 0 K. 6,587 trials on interatomic potentials, ranked by the learned potential PET-MAD, proposed its forms. r²SCAN relaxed the best in a periodic bicrystal, whose boundaries are about 18 Å apart, and this is the lowest that ended soundly, or the simplest that ties with it. It was then set between two perfect crystals at r²SCAN's lattice, which were held at the offset of that bicrystal's grains, and r²SCAN relaxed the 30 Å between them again, in a slab with about 7 Å or more of each.", "tests": "On 15 ordered grain boundaries in 11 conductors, 25 Å of each crystal in the slab changed the resistance by at most 0.5%. Relaxing a region about 10 Å thicker around each of those boundaries changed its resistance by at most 2%. As a second code, SIESTA with TBtrans repeated 200 of our smaller ordered boundaries in PBEsol, on the same structures and by the same formula. Of those, 95 had a guest, and 183 were drawn at random. It gave no result on 2 more. Our DFT code's whole resistance differed from SIESTA's by a median 1.3%, and by at most 20%.", "lab_check": "This method missed its lab check. As a share of what measured polycrystals show for each boundary crossed, which is itself uncertain by up to twofold, the median resistance of clean coincidence boundaries was about 90% in Al, 20% in Cu and 20% in Ni. Against less certain measurements it was about 50% in Au and 80% in Mo. Aluminium's coherent twin resisted 9 times as much as in its one measurement, in each of two programs. Earlier studies by this method missed too, as real boundaries in bulk metals resisted more than the calculated ones.", "doubts": ["Some of these results are doubtful; see the notes after them."], "results": {"r²SCAN": {"specific_resistance_fOhm_m2": 0.329, "conductance_per_fOhm_m2": 1.213, "perfect_crystal's_ballistic_conductance_per_fOhm_m2": {"lower grain": 2.01, "upper grain": 2.04}, "percent_of_channels_reflected": {"lower grain": 39.5, "upper grain": 40.4}, "percent_that_must_reflect_for_want_of_a_channel_at_the_same_wavevector_of_this_cell": {"lower grain": 5.0, "upper grain": 6.0}, "program's_estimate_of_the_k_sum's_error_in_the_conductance_percent": 0.8}, "PBEsol": {"specific_resistance_fOhm_m2": 0.325, "conductance_per_fOhm_m2": 1.227, "perfect_crystal's_ballistic_conductance_per_fOhm_m2": {"lower grain": 2.02, "upper grain": 2.05}, "percent_of_channels_reflected": {"lower grain": 39.4, "upper grain": 40.3}, "percent_that_must_reflect_for_want_of_a_channel_at_the_same_wavevector_of_this_cell": {"lower grain": 5.0, "upper grain": 6.0}, "program's_estimate_of_the_k_sum's_error_in_the_conductance_percent": 0.8}, "LAK": {"specific_resistance_fOhm_m2": 0.34, "conductance_per_fOhm_m2": 1.186, "perfect_crystal's_ballistic_conductance_per_fOhm_m2": {"lower grain": 1.97, "upper grain": 2.01}, "percent_of_channels_reflected": {"lower grain": 39.9, "upper grain": 40.9}, "percent_that_must_reflect_for_want_of_a_channel_at_the_same_wavevector_of_this_cell": {"lower grain": 5.0, "upper grain": 6.0}, "program's_estimate_of_the_k_sum's_error_in_the_conductance_percent": 0.8}, "PBEsol+SOC": {"specific_resistance_fOhm_m2": 0.364, "conductance_per_fOhm_m2": 1.133, "perfect_crystal's_ballistic_conductance_per_fOhm_m2": {"lower grain": 1.92, "upper grain": 1.94}, "percent_of_channels_reflected": {"lower grain": 40.9, "upper grain": 41.6}, "percent_that_must_reflect_for_want_of_a_channel_at_the_same_wavevector_of_this_cell": {"lower grain": 5.0, "upper grain": 6.0}, "program's_estimate_of_the_k_sum's_error_in_the_conductance_percent": 0.8}}, "range_across_methods_as_percent_of_their_mean": 11.5, "resistivity_that_one_such_boundary_across_a_line_every_10_nm_would_add_uOhm_cm": {"r²SCAN": 3.29, "PBEsol": 3.25, "LAK": 3.4, "PBEsol+SOC": 3.64}, "copper_calculated_likewise": {"boundary": "Σ3 (11 11 -1)/(115)[1-10] asymmetric tilt boundary", "specific_resistance_fOhm_m2": {"r²SCAN": 0.105, "PBEsol": 0.104, "LAK": 0.107}, "this_boundary's_over_that": {"r²SCAN": 3.1, "PBEsol": 3.1, "LAK": 3.2}}, "the_boundary": {"about": "In r²SCAN, for the clean boundary in the periodic bicrystal. A bond joins atoms within 3.28 Å. An atom is disturbed if its neighbours lie, as a root mean square, over a tenth of the shortest bond from their places in either grain.", "lattice_constants_A": [3.845, 3.845, 3.845], "energy_J_m2": 1.185, "excess_volume_A3_per_A2": 0.18, "repeat's_area_A2": 57.6, "the_boundary's_plane_is": "no mirror or glide plane", "disturbed_atoms_per_nm2": 31.2, "net_bonds_missing_per_nm2": 12.1, "shortest_distances_A": {"bicrystal": {"Ir–Ir": 2.57}, "bulk": {"Ir–Ir": 2.72}}}, "its_electrons": {"method": "r²SCAN", "percent_reflected_at_0.15_eV_below_the_Fermi_level_at_it_and_0.15_eV_above": [41, 40, 40], "least_and_most_Bader_charge_e": {"between_the_crystals": {"Ir": [-0.04, 0.05]}, "in_the_lower_crystal": {"Ir": 0.0}}}, "structure": {"repeat_in_the_plane_A": [[2.7188, 0.0, 0.0], [1.3594, 21.191, 0.0]], "lower_crystal": {"fills_the_heights_below_A": 2.363, "vectors_A": [[-2.7188, 0.0, 0.0], [1.3594, -21.191, 0.0], [0.0, 3.8371, 0.2467]], "atoms_A": [["Ir", 0.68, 8.677, 8.16]]}, "atoms_between_A": [["Ir", 0.68, 5.183, 2.488], ["Ir", 0.68, 9.019, 2.725], ["Ir", 3.399, 12.86, 2.971], ["Ir", 3.399, 16.702, 3.221], ["Ir", 3.399, 20.537, 3.47], ["Ir", 2.039, 3.175, 3.729], ["Ir", 2.039, 7.003, 3.966], ["Ir", 2.039, 10.843, 4.202], ["Ir", 2.039, 14.696, 4.452], ["Ir", 2.039, 18.538, 4.707], ["Ir", 0.68, 1.175, 4.961], ["Ir", 0.68, 5.002, 5.209], ["Ir", 0.68, 8.83, 5.43], ["Ir", 3.399, 12.682, 5.667], ["Ir", 3.399, 16.539, 5.928], ["Ir", 3.399, 20.371, 6.194], ["Ir", 2.039, 2.998, 6.457], ["Ir", 2.039, 6.82, 6.703], ["Ir", 2.039, 10.662, 6.902], ["Ir", 2.039, 14.519, 7.153], ["Ir", 2.039, 18.373, 7.428], ["Ir", 0.68, 1.001, 7.693], ["Ir", 0.68, 4.811, 7.944], ["Ir", 0.68, 8.65, 8.14], ["Ir", 3.399, 12.498, 8.364], ["Ir", 3.399, 16.358, 8.632], ["Ir", 3.399, 20.21, 8.929], ["Ir", 2.039, 2.82, 9.181], ["Ir", 2.039, 6.63, 9.409], ["Ir", 2.039, 10.485, 9.587], ["Ir", 2.039, 14.342, 9.834], ["Ir", 2.039, 18.196, 10.127], ["Ir", 0.68, 0.859, 10.448], ["Ir", 0.68, 4.62, 10.702], ["Ir", 0.68, 8.463, 10.838], ["Ir", 3.399, 12.329, 11.051], ["Ir", 3.399, 16.172, 11.327], ["Ir", 3.399, 20.028, 11.64], ["Ir", 2.039, 2.675, 11.979], ["Ir", 2.039, 6.433, 12.138], ["Ir", 2.039, 10.322, 12.253], ["Ir", 2.039, 14.156, 12.526], ["Ir", 2.039, 17.99, 12.816], ["Ir", 0.68, 0.654, 13.169], ["Ir", 0.68, 8.29, 13.465], ["Ir", 0.68, 4.51, 13.539], ["Ir", 3.399, 12.143, 13.718], ["Ir", 3.399, 15.972, 14.021], ["Ir", 3.399, 19.789, 14.318], ["Ir", 2.039, 2.469, 14.72], ["Ir", 2.039, 10.105, 14.925], ["Ir", 2.039, 13.953, 15.207], ["Ir", 2.039, 7.404, 15.52], ["Ir", 2.039, 17.794, 15.531], ["Ir", 0.68, 0.402, 15.851], ["Ir", 2.039, 4.813, 16.001], ["Ir", 3.399, 11.904, 16.389], ["Ir", 3.399, 15.757, 16.7], ["Ir", 0.68, 9.181, 17.045], ["Ir", 3.399, 19.592, 17.053], ["Ir", 2.039, 2.071, 17.424], ["Ir", 0.68, 6.542, 17.65], ["Ir", 2.039, 13.674, 17.876], ["Ir", 2.039, 17.552, 18.201], ["Ir", 0.68, 4.042, 18.351], ["Ir", 2.039, 10.975, 18.533], ["Ir", 0.68, 0.176, 18.725], ["Ir", 2.039, 8.361, 19.217], ["Ir", 3.399, 15.455, 19.359], ["Ir", 3.399, 19.332, 19.727], ["Ir", 2.039, 5.763, 19.921], ["Ir", 3.399, 12.79, 20.038], ["Ir", 2.039, 3.066, 20.496], ["Ir", 0.68, 10.163, 20.725], ["Ir", 2.039, 17.244, 20.839], ["Ir", 2.039, 0.433, 21.189], ["Ir", 0.68, 7.55, 21.423], ["Ir", 2.039, 14.59, 21.531], ["Ir", 0.68, 4.874, 22.075], ["Ir", 2.039, 11.972, 22.22], ["Ir", 3.399, 19.029, 22.294], ["Ir", 0.68, 2.25, 22.724], ["Ir", 2.039, 9.349, 22.928], ["Ir", 3.399, 16.407, 23.004], ["Ir", 2.039, 20.907, 23.546], ["Ir", 2.039, 6.691, 23.598], ["Ir", 3.399, 13.79, 23.709], ["Ir", 2.039, 4.078, 24.297], ["Ir", 3.399, 11.164, 24.423], ["Ir", 2.039, 18.25, 24.446], ["Ir", 2.039, 1.511, 25.052], ["Ir", 0.68, 8.534, 25.118], ["Ir", 2.039, 15.618, 25.187], ["Ir", 0.68, 5.913, 25.818], ["Ir", 3.399, 20.106, 25.831], ["Ir", 2.039, 12.998, 25.904], ["Ir", 3.399, 17.459, 26.637], ["Ir", 0.68, 3.321, 26.554], ["Ir", 2.039, 10.369, 26.617], ["Ir", 3.399, 14.832, 27.384], ["Ir", 0.68, 0.727, 27.302], ["Ir", 2.039, 7.744, 27.327], ["Ir", 3.399, 12.204, 28.099], ["Ir", 2.039, 19.303, 28.065], ["Ir", 2.039, 5.143, 28.052], ["Ir", 0.68, 9.58, 28.821], ["Ir", 2.039, 16.669, 28.844], ["Ir", 2.039, 2.544, 28.796], ["Ir", 0.68, 6.968, 29.551], ["Ir", 2.039, 14.04, 29.58], ["Ir", 3.399, 21.126, 29.539], ["Ir", 0.68, 4.365, 30.285], ["Ir", 2.039, 11.419, 30.304], ["Ir", 3.399, 18.508, 30.293], ["Ir", 0.68, 1.755, 31.022], ["Ir", 2.039, 8.802, 31.034], ["Ir", 3.399, 15.878, 31.046], ["Ir", 2.039, 20.329, 31.768], ["Ir", 2.039, 6.188, 31.771], ["Ir", 3.399, 13.252, 31.782]], "upper_crystal": {"fills_the_heights_above_A": 32.146, "vectors_A": [[2.7188, 0.0, 0.0], [-1.3594, 7.0637, 0.0], [0.0, -2.6162, 0.74]], "atoms_A": [["Ir", -0.68, -1.131, 25.856]]}}, "notes_on_the_results": {"doubts": ["Its disturbed atoms lie in separate layers, or spread over more than 9 Å, so it may include a fault beside the named boundary, and its values are those of the whole."]}, "run_times": ["r²SCAN relaxation between two leads, in our DFT code (175 atoms): 45 s on one H100.", "r²SCAN transmission in our DFT code (241 atoms): 329 s on one H100.", "PBEsol transmission in our DFT code (241 atoms): 336 s on one H100.", "LAK transmission in our DFT code (241 atoms): 340 s on one H100.", "PBEsol+SOC transmission in our DFT code (241 atoms): 2,049 s on one H100."]}